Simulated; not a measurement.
{"material": "amorphous SiO₂/largely crystalline HfO₂ with an oxide layer of 75% Sc and 25% Mo", "family": "dipole layers between amorphous silica and largely crystalline hafnia", "design": {"dopant": "Sc", "codopant": "Mo", "share": 25}, "added_cations_1e14_per_cm2": {"Mo": 1.81, "Sc": 5.44}, "method": "Learned potentials made this structure. NEP89 quenched the two films, and PET-MAD relaxed them, and then, with every mass set to 25 u, melted the middle of the stack at 5000 K, held it at 3200 K for 4.5 ps, cooled it to 1400 K in 9 ps and then to 100 K, and relaxed it. r²SCAN at 500 eV (PAW, Γ point, dipole correction) then relaxed it for up to 12 steps, towards 0.12 eV/Å. Atoms tagged 0 stayed where the potentials put them, and those tagged 2 moved as one body. The undoped stacks' and crystalline oxides' values were calculated beforehand in the DFT code, with the same PAW files. A threshold shift is the vacuum step of a blank, which is the same stack with a layer of HfO₂, less this stack's.", "check_against_measurements": "This method missed its check: for six elements, differences between mean shifts were 0.32 V off, where 0.25 was allowed and predicting no change gives 0.44. That supports a large change's direction, and not its size. The other quantities are unchecked. No measured shift was compared for Mo. Measured with Sc alone, in other stacks: −0.05 V for a whole film of its oxide, with fixed charge taken out (Adachi et al., ECS Transactions 11(4), 157, 2007).", "limits": "There is no silicon channel, gate metal or fixed charge, and the layer was put at the interface by hand. The potentials have no explicit long-range electrostatics. PET-MAD's energies favour large dipoles more than r²SCAN's do, so it probably exaggerates differences between layers. The slab's free faces can set its gap. The melt's height is fixed by an assumed volume for each oxide, which the added thickness mostly repeats.", "note": "This is one small glass. Its step scatters from glass to glass by 0.6 to 1.2 V, depending on the layer, so only the mean of many is a prediction. A state's shares are as the DFT code divides it among the atoms, and another division would give other shares.", "zero_of_the_shifts": "The blank only adds HfO₂ to HfO₂, which should shift nothing, yet its vacuum step lies 0.26 ± 0.05 V from that of the stack with no layer, for an unknown cause. So the zero of these shifts is unsure by about that much, and those from the blank were mostly more negative than the measured ones. This layer's mean shift is negative from the blank and positive from the stack with no layer, so the calculation doesn't show which way it moves a threshold.", "threshold_shift_of_all_cells_V": {"mean": -0.052, "standard_error": 0.078, "cells": 125, "mean_from_the_stack_with_no_layer": 0.204}, "r2SCAN": {"vacuum_step_hafnia_less_silica_eV": -0.719, "slab_gap_eV": 2.973, "highest_filled_state_shares": {"O": 0.95, "Si": 0.0, "Hf": 0.05, "Sc": 0.0, "Mo": 0.0}, "lowest_empty_state_shares": {"O": 0.39, "Si": 0.0, "Hf": 0.03, "Sc": 0.07, "Mo": 0.52}, "threshold_shift_V": -1.667, "largest_force_left_eV_per_angstrom": 0.068, "dopants": {"Mo": {"effective_coordination_number": 3.93, "oxygen_bond_angstrom": 1.764, "share_of_its_oxygens_on_Si": 0.0, "share_of_its_oxygens_on_Hf": 0.5}, "Sc": {"effective_coordination_number": 4.32, "oxygen_bond_angstrom": 2.045, "share_of_its_oxygens_on_Si": 0.35, "share_of_its_oxygens_on_Hf": 0.4}}, "Si_O_Si_bridges": 43, "oxygens_on_one_Si": 10, "O_O_bonds": 0}, "structure_from_the_learned_potentials": {"cell_angstrom": [10.5, 10.5, 29.0], "elements": "O Si Si Si O O O Si O O O Si Si O Si O Si Si Si O Si O O Si O O O Si Si O O O O O Si O O Si O O Si O O O O Si O O Si O O O O Si O Si O O O Si Si O O Si O O O O O O O O Hf O O Hf O O O O Hf O O Hf Hf O Hf O O O Hf O Hf O O O O O Hf O Hf O O O Hf O O Hf O O Hf Hf O O Hf O O O O Hf Hf O O O O Hf O Hf O O Hf O O O Hf O O O Hf O Hf O O Hf Sc Sc O Sc Sc O O O O Sc O O O O O O O O O Mo O Sc Mo", "tags": "11100011111001000110111001011001110001011000001100101011000001110010000121212211121221122211111221212111221211112122221122111122221211222222112111111111111111111111111", "positions_angstrom": [[1.681, 3.284, 18.458], [4.467, 4.064, 11.278], [6.791, 6.895, 8.922], [1.159, 3.825, 5.85], [6.919, 7.622, 5.865], [6.469, 1.469, 6.087], [9.93, 4.4, 9.84], [2.314, 5.552, 12.632], [2.651, 0.221, 14.913], [7.052, 0.656, 10.936], [1.746, 10.277, 10.294], [8.874, 3.632, 6.175], [10.361, 4.846, 8.35], [2.195, 5.242, 14.219], [3.841, 4.795, 5.653], [1.033, 4.197, 7.436], [7.846, 0.888, 6.764], [8.153, 1.28, 9.812], [3.365, 10.086, 10.081], [4.77, 3.497, 5.254], [8.324, 4.46, 10.162], [9.72, 0.812, 9.985], [0.688, 3.016, 14.492], [8.081, 8.376, 6.749], [1.217, 0.791, 8.086], [6.756, 7.256, 12.952], [1.856, 8.238, 7.267], [3.296, 8.314, 12.586], [0.476, 10.496, 9.288], [8.982, 2.022, 6.468], [10.392, 9.069, 8.719], [4.104, 4.009, 9.713], [6.521, 7.353, 10.468], [9.084, 8.748, 11.895], [2.26, 1.358, 6.984], [3.602, 4.779, 7.252], [3.718, 9.927, 8.477], [5.514, 1.213, 11.511], [2.317, 4.683, 5.061], [7.911, 2.882, 10.019], [4.56, 3.113, 16.383], [7.567, 8.204, 8.308], [1.594, 2.268, 5.835], [10.159, 4.002, 5.223], [4.715, 6.122, 5.332], [6.066, 3.047, 6.137], [5.411, 5.304, 11.629], [4.329, 0.834, 10.474], [0.318, 7.854, 7.743], [0.245, 6.421, 8.516], [9.955, 7.136, 14.513], [8.157, 9.908, 6.208], [0.934, 6.097, 12.033], [4.162, 3.597, 8.195], [1.804, 8.757, 12.932], [6.69, 6.248, 11.702], [7.372, 3.883, 5.613], [3.384, 2.216, 7.796], [7.768, 0.681, 8.35], [3.17, 9.232, 7.1], [5.41, 7.195, 6.342], [3.038, 4.212, 12.008], [7.489, 5.446, 9.15], [1.787, 4.007, 15.156], [5.585, 6.609, 7.856], [2.811, 0.039, 6.207], [3.139, 3.181, 15.583], [9.612, 7.793, 6.622], [8.996, 4.578, 7.498], [4.389, 8.449, 6.41], [5.712, 3.369, 7.709], [3.443, 6.713, 12.488], [4.165, 10.355, 23.51], [1.765, 5.086, 20.246], [5.637, 10.356, 22.125], [3.198, 10.352, 19.875], [2.872, 8.613, 23.883], [8.158, 6.854, 21.931], [7.032, 1.52, 20.29], [10.383, 10.294, 14.218], [0.503, 1.547, 18.686], [8.161, 3.355, 21.932], [9.68, 3.214, 17.968], [4.165, 3.356, 23.513], [6.749, 5.108, 22.417], [4.251, 8.54, 20.029], [0.604, 5.02, 18.432], [5.632, 6.857, 22.123], [0.066, 1.605, 23.933], [0.066, 8.607, 23.936], [5.722, 1.571, 18.729], [9.51, 8.386, 19.767], [9.743, 2.916, 15.894], [4.248, 2.868, 17.997], [0.867, 4.648, 16.374], [2.912, 10.356, 21.925], [5.313, 8.604, 23.938], [1.744, 8.653, 20.257], [9.417, 3.355, 23.514], [8.742, 4.611, 15.304], [1.499, 5.11, 22.411], [1.776, 1.56, 20.313], [0.559, 1.355, 16.528], [4.596, 10.396, 18.405], [1.502, 1.608, 22.41], [0.381, 6.859, 22.12], [8.381, 1.619, 15.546], [6.752, 1.606, 22.418], [0.811, 8.885, 16.406], [9.499, 1.658, 20.038], [5.592, 8.571, 18.443], [8.217, 6.799, 19.821], [5.637, 3.357, 22.126], [7.032, 5.1, 20.29], [1.501, 8.608, 22.409], [0.386, 10.357, 22.12], [0.064, 5.107, 23.936], [5.31, 5.107, 23.939], [9.507, 5.158, 19.697], [3.143, 3.336, 19.835], [9.415, 6.856, 23.513], [8.163, 10.35, 21.933], [4.26, 5.026, 19.724], [6.974, 8.695, 20.185], [4.328, 1.663, 20.205], [8.393, 10.324, 19.772], [2.91, 3.358, 21.929], [9.42, 10.354, 23.512], [8.124, 5.108, 23.887], [8.126, 1.608, 23.888], [0.61, 8.714, 18.541], [2.87, 5.112, 23.882], [9.808, 10.349, 18.306], [6.95, 6.906, 18.303], [6.751, 8.606, 22.416], [2.906, 6.865, 21.927], [0.385, 3.358, 22.121], [2.874, 1.609, 23.882], [4.162, 6.858, 23.511], [5.314, 1.606, 23.939], [3.143, 6.803, 19.736], [1.834, 10.391, 18.382], [8.124, 8.605, 23.889], [8.316, 3.392, 19.75], [7.178, 0.246, 16.045], [7.376, 9.245, 12.354], [5.526, 9.206, 16.272], [5.71, 5.217, 18.264], [5.976, 7.931, 14.785], [6.874, 3.296, 18.387], [7.989, 5.226, 11.574], [7.148, 9.535, 14.353], [5.347, 4.506, 16.377], [4.58, 0.059, 14.71], [5.403, 2.805, 11.672], [4.338, 8.716, 13.794], [4.415, 6.969, 18.08], [7.461, 6.949, 15.76], [5.364, 1.655, 16.011], [7.135, 0.009, 18.113], [1.575, 6.848, 18.388], [3.787, 8.909, 11.12], [5.41, 0.5, 12.923], [9.067, 6.293, 15.758], [9.659, 6.546, 17.441], [0.119, 7.8, 12.665], [0.995, 10.396, 15.491]]}, "structure_after_r2SCAN": {"cell_angstrom": [10.5, 10.5, 29.0], "elements": "O Si Si Si O O O Si O O O Si Si O Si O Si Si Si O Si O O Si O O O Si Si O O O O O Si O O Si O O Si O O O O Si O O Si O O O O Si O Si O O O Si Si O O Si O O O O O O O O Hf O O Hf O O O O Hf O O Hf Hf O Hf O O O Hf O Hf O O O O O Hf O Hf O O O Hf O O Hf O O Hf Hf O O Hf O O O O Hf Hf O O O O Hf O Hf O O Hf O O O Hf O O O Hf O Hf O O Hf Sc Sc O Sc Sc O O O O Sc O O O O O O O O O Mo O Sc Mo", "tags": "11100011111001000110111001011001110001011000001100101011000001110010000121212211121221122211111221212111221211112122221122111122221211222222112111111111111111111111111", "positions_angstrom": [[1.716, 2.894, 18.476], [4.444, 3.981, 11.296], [6.796, 6.886, 8.924], [1.159, 3.825, 5.85], [6.919, 7.622, 5.865], [6.469, 1.469, 6.087], [9.944, 4.386, 9.835], [2.29, 5.418, 12.696], [2.723, -0.063, 15.006], [7.061, 0.628, 10.913], [1.758, 10.241, 10.291], [8.874, 3.632, 6.175], [10.361, 4.846, 8.35], [2.275, 5.043, 14.28], [3.841, 4.795, 5.653], [1.033, 4.197, 7.436], [7.846, 0.888, 6.764], [8.164, 1.26, 9.812], [3.371, 10.022, 10.084], [4.77, 3.497, 5.254], [8.336, 4.435, 10.148], [9.73, 0.794, 9.99], [0.716, 2.824, 14.539], [8.081, 8.376, 6.749], [1.217, 0.791, 8.086], [6.756, 7.12, 12.972], [1.856, 8.238, 7.267], [3.331, 8.169, 12.527], [0.489, 10.487, 9.292], [8.982, 2.022, 6.468], [10.392, 9.069, 8.719], [4.102, 3.958, 9.723], [6.516, 7.302, 10.483], [9.035, 8.622, 12.027], [2.26, 1.358, 6.984], [3.602, 4.779, 7.252], [3.718, 9.927, 8.477], [5.529, 1.134, 11.506], [2.317, 4.683, 5.061], [7.924, 2.862, 9.994], [4.6, 2.809, 16.411], [7.567, 8.204, 8.308], [1.594, 2.268, 5.835], [10.159, 4.002, 5.223], [4.715, 6.122, 5.332], [6.066, 3.047, 6.137], [5.41, 5.215, 11.612], [4.33, 0.764, 10.487], [0.318, 7.854, 7.743], [0.245, 6.421, 8.516], [10.182, 6.803, 14.631], [8.157, 9.908, 6.208], [0.888, 5.99, 12.189], [4.162, 3.597, 8.195], [1.857, 8.655, 12.867], [6.683, 6.162, 11.694], [7.372, 3.883, 5.613], [3.384, 2.216, 7.796], [7.768, 0.681, 8.35], [3.17, 9.232, 7.1], [5.41, 7.195, 6.342], [3.008, 4.096, 12.012], [7.511, 5.443, 9.143], [1.839, 3.795, 15.199], [5.585, 6.609, 7.856], [2.811, 0.039, 6.207], [3.179, 2.94, 15.615], [9.612, 7.793, 6.622], [8.996, 4.578, 7.498], [4.389, 8.449, 6.41], [5.712, 3.369, 7.709], [3.416, 6.568, 12.452], [4.206, 9.956, 23.529], [1.811, 4.687, 20.277], [5.678, 9.957, 22.144], [3.226, 9.959, 19.887], [2.914, 8.213, 23.901], [8.198, 6.455, 21.95], [7.062, 1.125, 20.314], [10.463, 9.867, 14.284], [0.534, 1.151, 18.707], [8.202, 2.956, 21.951], [9.725, 2.855, 18.008], [4.206, 2.956, 23.532], [6.79, 4.709, 22.435], [4.32, 8.162, 20.049], [0.682, 4.653, 18.498], [5.673, 6.457, 22.142], [0.107, 1.206, 23.952], [0.107, 8.207, 23.954], [5.745, 1.195, 18.769], [9.567, 8.018, 19.852], [9.776, 2.677, 15.942], [4.29, 2.519, 18.014], [0.933, 4.402, 16.443], [2.953, 9.957, 21.943], [5.354, 8.205, 23.957], [1.802, 8.252, 20.268], [9.458, 2.956, 23.532], [8.754, 4.454, 15.605], [1.54, 4.711, 22.43], [1.808, 1.164, 20.326], [0.545, 1.023, 16.536], [4.637, 10.019, 18.435], [1.543, 1.208, 22.428], [0.422, 6.459, 22.139], [8.416, 1.389, 15.562], [6.793, 1.206, 22.437], [0.953, 8.529, 16.436], [9.53, 1.267, 20.048], [5.642, 8.199, 18.452], [8.271, 6.432, 19.834], [5.678, 2.957, 22.145], [7.075, 4.722, 20.292], [1.542, 8.209, 22.427], [0.427, 9.958, 22.138], [0.105, 4.708, 23.954], [5.352, 4.708, 23.958], [9.541, 4.792, 19.685], [3.178, 2.946, 19.857], [9.456, 6.457, 23.531], [8.204, 9.95, 21.951], [4.308, 4.631, 19.761], [7.022, 8.304, 20.177], [4.356, 1.281, 20.229], [8.437, 9.93, 19.791], [2.951, 2.959, 21.948], [9.461, 9.954, 23.531], [8.164, 4.709, 23.905], [8.167, 1.209, 23.906], [0.644, 8.278, 18.572], [2.911, 4.712, 23.901], [9.852, 9.932, 18.328], [7.038, 6.512, 18.28], [6.792, 8.207, 22.435], [2.946, 6.466, 21.945], [0.426, 2.959, 22.139], [2.914, 1.209, 23.9], [4.203, 6.458, 23.53], [5.355, 1.206, 23.957], [3.231, 6.42, 19.77], [1.864, 10.0, 18.391], [8.164, 8.206, 23.908], [8.352, 3.008, 19.766], [7.219, 0.01, 16.082], [7.306, 9.142, 12.395], [5.523, 8.876, 16.306], [5.78, 4.84, 18.318], [5.991, 7.674, 14.824], [6.914, 2.901, 18.413], [7.991, 5.164, 11.566], [7.01, 9.416, 14.379], [5.418, 4.182, 16.411], [4.665, -0.199, 14.686], [5.373, 2.718, 11.71], [4.399, 8.516, 13.731], [4.502, 6.583, 18.117], [7.69, 7.015, 15.753], [5.405, 1.358, 16.015], [7.185, -0.323, 18.123], [1.702, 6.448, 18.419], [3.804, 8.795, 11.064], [5.45, 0.334, 12.871], [9.189, 6.15, 15.9], [9.803, 6.457, 17.578], [0.12, 7.747, 12.808], [1.071, 10.058, 15.564]]}, "run_times": ["melt and quench of 2 cells with the learned potential PET-MAD, 64 runs (167 atoms): 2,486 to 5,265 s each on 4 vCPUs (AMD EPYC, Intel Xeon).", "r²SCAN relaxation, 127 runs (167 atoms): 100 to 968 s each on 16 vCPUs (AMD EPYC, Intel Xeon).", "HSE06 single point, 4 runs (167 atoms): 435 to 449 s each on 16 vCPUs (AMD EPYC)."]}